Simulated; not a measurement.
{"formula": "PbSe", "space_group": "P6_3mc", "property": "surface energy and band edges", "of": {"face": "(1 0 -1 0)", "termination": "Se, with 2 Pb at 1.22 Å beneath it as cut"}, "method": {"name": "r²SCAN+rVV10 on a slab, with HSE06 for the band edges that are marked so", "program": "dft", "known_error": "In our tests on ten faces, ionisation energies were on average 0.4 eV off in HSE06 and 0.8 in r²SCAN, and up to 1.1 and 1.7 too low (MgO), and seven faces' affinities 0.3 and 0.4 eV off on average, and up to 0.9 and 1.2; the surface energy is untested."}, "notes": ["The cut breaks 12.4 Pb–Se (2.98 to 3.22 Å) bonds per nm², for the two new faces together.", "The slab is bare and stoichiometric. A learned potential (PET-OMat) chose its cut and starting positions, from which r²SCAN+rVV10 relaxed it, with its middle held. A reconstruction may have been missed.", "The remaining notes are on the crystal's structure and ground state.", "Without spin–orbit coupling, the gap in r²SCAN+rVV10 of a compound of Pb, Bi or Po can be far wider than the real one, as it is in PbTe and Bi₂Te₃.", "With spin–orbit coupling a gap in r²SCAN+rVV10 is usually too narrow, so it needn't be nearer the real one than the gap without."], "caution": "Some of these results are doubtful; see the notes after them.", "structure": {"cell": {"a": 4.233, "c": 7.626}, "sites": [["Pb", "2a", 0, 0, 0], ["Se", "2b", "1/3", "2/3", 0.2242]], "relaxed_in": "r²SCAN+rVV10", "starting_structure": "a calculated one from the Alexandria database", "slab": {"atoms": 24, "thickness_A": 22.0, "surface_cell": {"a": 4.23, "b": 7.63, "gamma": 90.0}}}, "values": {"surface_energy_J_per_m2": 0.46, "ionisation_energy_eV": 4.68, "electron_affinity_eV": 4.35, "ionisation_energy_hse06_eV": 4.73, "electron_affinity_hse06_eV": 4.28, "gap_at_face_eV": 0.34, "tensile_surface_stress_averaged_over_directions_N_per_m": 0.7, "outer_atoms_move_out_from_slab_middle_A": {"Se": -0.15}}, "measured": ["Measured on PbSe (Fm-3m): electron affinity 4.2 eV."], "ground_state": {"method": "r²SCAN+rVV10", "program": "dft", "energy_above_hull_meV_per_atom": 56, "magnetic_order": "none"}, "notes_on_the_results": {"notes": ["The values leave out spin–orbit coupling, which takes the crystal's gap from 0.34 to 0.00 eV, and can move both band edges. If it inverts the bands, the real face may have states that cross the gap.", "Another cut of this face, which the learned potential puts about as low or lower, wasn't calculated to the end or failed a check.", "The remaining notes are on the crystal's structure and ground state.", "The crystal lies 56 meV per atom above another structure of this formula, a measured one (COD 9011360) in space group Fm-3m."]}, "run_times": {"this_property": ["The learned potential PET-OMat, first guess at the structure, which DFT may not use (4 atoms): 10 s on 4 vCPUs (AMD EPYC).", "The learned potential PET-OMat, screening and relaxations of candidate slabs, 5 runs (at most 128 atoms): from 30 s (1 face) to 2.6 min (13 faces) on 16 vCPUs, summing to 5.0 min.", "r²SCAN+rVV10 relaxation in a fixed cell, 3 runs (18 k-points, cell with vacuum): from 17 s (16 atoms, 5 steps) to 40 s (16 atoms, 6 steps) on 16 vCPUs, summing to 84 s.", "r²SCAN+rVV10 single point, 10 runs: from 16 s (4 atoms, 280 k-points) to 2.0 min (4 atoms, 1,950 k-points) on 4 vCPUs (AMD EPYC), summing to 6.1 min.", "r²SCAN+rVV10 single point, 17 runs: from 14 s (8 atoms, 204 k-points) to 3.0 min (56 atoms, 52 k-points, cell with vacuum) on 16 vCPUs (AMD EPYC), summing to 22 min.", "r²SCAN+rVV10 single point with band energies (24 atoms, 28 k-points, bands at 26 k-points, cell with vacuum): 47 s on 16 vCPUs (AMD EPYC).", "r²SCAN+rVV10 single point with band energies (4 atoms, 196 k-points, bands at 1 k-point): 7 s on 4 vCPUs (AMD EPYC).", "HSE06 single point with band energies (4 atoms, 196 k-points, bands at 5 k-points): 49 s on 16 vCPUs (Intel Xeon).", "HSE06 single point (16 atoms, 12 k-points, cell with vacuum): 47 s on 16 vCPUs (AMD EPYC).", "Together these used 8.5 vCPU-hours.", "These runs were for 9 cuts of its faces together."]}}